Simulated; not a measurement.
{"formula": "Mg3Pd3In", "space_group": "R-3m", "property": "plasma frequency and Fermi velocity", "method": {"name": "r²SCAN", "program": "The DFT code and BoltzTraP2 26.3.1", "known_error": "In our tests on 28 metals, its plasma frequencies missed the measured ones by 13% in the median and were mostly too high, most of all in the magnets Fe and FeSn, at 1.7 and 2.6 times the measured."}, "notes": ["BoltzTraP2 interpolated the bands from 3588 irreducible k-points. The sums over the Fermi surface are at 300 K, without spin–orbit coupling. The plasma frequency is Drude's, unscreened. All electrons are taken to have one mean free path λ, which isn't calculated. Correlations that make electrons heavier are left out."], "structure": {"cell": {"a": 8.96, "c": 5.482}, "sites": [["Mg", "9d", 0.5, 0, 0.5], ["Pd", "9e", 0.5, 0, 0], ["In", "3b", 0, 0, 0.5]], "relaxed_in": "r²SCAN", "starting_structure": "a calculated one from the Alexandria database"}, "values": {"plasma_frequency_eV": 5.54, "rms_fermi_velocity_1e5_m_per_s": 7.17, "resistivity_times_mean_free_path_1e-16_ohm_m2": 13.5, "lowest_plasma_frequency_eV": 5.49, "highest_plasma_frequency_eV": 5.63, "resistivity_times_mean_free_path_along_best_axis_1e-16_ohm_m2": 13.1, "resistivity_times_mean_free_path_along_worst_axis_1e-16_ohm_m2": 13.6}, "ground_state": {"method": "r²SCAN", "program": "dft", "energy_above_hull_meV_per_atom": 32, "magnetic_order": "none"}, "notes_on_the_results": {"notes": ["The plasma frequency is 5.49 eV in the ab plane and 5.63 along c, with a root mean square of 5.54. On their own k-mesh, these sums have 0.41 states per eV and atom at the Fermi level.", "The resistivity times λ is 13.6 × 10⁻¹⁶ Ω m² in the ab plane and 13.1 along c, with a harmonic mean of 13.5."]}, "run_times": {"this_property": ["r²SCAN single point with band energies, 2 runs (7 atoms, 7×7×7 k-mesh): 11 s (bands at 80 k-points) and 17 s (bands at 189 k-points) on 4 vCPUs (AMD EPYC).", "r²SCAN single point with band energies, 8 runs (7 atoms, 7×7×7 k-mesh): from 9 s (bands at 489 k-points) to 29 s (bands at 1,794 k-points) on 16 vCPUs (AMD EPYC), summing to 2.0 min.", "BoltzTraP2, band interpolation and Boltzmann transport, 4 runs (7 atoms, 4 bands): from 9 s (80 irreducible k-points) to 17 s (1,313 irreducible k-points) on 4 vCPUs (AMD EPYC), summing to 45 s.", "BoltzTraP2, band interpolation and Boltzmann transport (7 atoms, 4 bands, 3,588 irreducible k-points): 67 s on 32 vCPUs (AMD EPYC).", "Together these used 72 vCPU-minutes."]}}